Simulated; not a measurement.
{"formula": "Cr2ZrS4", "space_group": "C2/m", "property": "relaxed structure and formation energy", "method": {"name": "r²SCAN", "program": "dft", "known_error": "On magnetic metals in our tests, it missed measured formation enthalpies by 0.08 eV per atom and volumes by 2% on average. Its competing phases and elements may have used any of our builds. Put on one zero, their energies agreed within 0.13 meV per atom in nine of ten, but about one magnetic run in fifty ended in another state."}, "notes": ["A learned potential took the relaxation's first steps, and DFT finished it. No distortion of lower symmetry was looked for, except any that an order of spins or orbitals brings, so the crystal may be unstable against one.", "The hull is built from a list of measured and predicted phases of these elements, in the same method. Most of those were relaxed by a learned potential and then loosely by DFT, which in a few left the potential's cell as it was.", "In our tests the cohesive energies of 22 transition metals missed by 0.4 eV per atom on average, and a compound carries its elements' errors in proportion.", "The states at the Fermi level are averaged over about 0.1 eV.", "A label such as S1 counts that element's sites, in the structure's order.", "Our list of phases has no other structure of this formula, so none was compared.", "Without a U, r²SCAN can turn an insulating sulfide or selenide with moments into a metal, as r²SCAN did GaV₄S₈ in our tests, though most such metals had no gap in HSE06 either.", "r²SCAN can give a metal moments that are too large, or that the real one lacks, and can choose the wrong order."], "structure": {"cell": {"a": 13.444, "b": 3.519, "c": 6.187, "beta": 117.25}, "sites": [["Cr", "4i", 0.2605, 0, 0.2734], ["Zr", "2a", 0, 0, 0], ["S", "4i", 0.1336, 0, 0.4577], ["S", "4i", 0.3624, 0, 0.0261]], "relaxed_in": "r²SCAN", "before_relaxation": {"source": "a guess, made by putting other elements into another crystal's structure, and relaxing or resizing it with learned potentials", "space_group": "C2/m", "cell": {"a": 13.405, "b": 3.527, "c": 6.197, "beta": 117.3}, "sites": [["Cr", "4i", 0.2608, 0, 0.2759], ["Zr", "2a", 0, 0, 0], ["S", "4i", 0.1313, 0, 0.4562], ["S", "4i", 0.3639, 0, 0.0294]]}}, "values": {"formation_energy_eV_per_atom": -1.258, "energy_above_hull_meV_per_atom": 47, "cohesive_energy_eV_per_atom": 4.76, "band_gap_eV": 0.0, "states_at_fermi_level_per_eV_per_atom": 0.43, "unenhanced_sommerfeld_coefficient_mJ_per_K2_per_mol_of_atoms": 1.01, "density_g_per_cm3": 4.13, "volume_Å3_per_atom": 18.59, "magnetic_order": "ferromagnetic", "kind_of_order_is_decided_in_this_method": true, "net_moment_μB_per_formula_unit": 7.2, "dimensions_of_bonding": 3, "is_polar": false, "nearest_neighbours_Å": {"Cr–S": 2.39, "Zr–S": 2.57}, "neighbours": {"Cr": "6 S at 2.39 to 2.54 Å and 1 Zr at 3.11 Å [CrS₆ octahedron, angles 85 to 96°]", "Zr": "6 S (2 at 2.57 and 4 at 2.61 Å), 2 Cr at 3.11 Å and 2 Zr at 3.52 Å [ZrS₆ octahedron, angles 85 to 95°]", "S1": "3 Cr (2 at 2.39 and 1 at 2.45 Å) and 1 Zr at 2.57 Å", "S2": "3 Cr (1 at 2.48 and 2 at 2.54 Å) and 2 Zr at 2.61 Å"}, "shortest_distances_of_other_pairs_Å": {"Cr–Cr": 3.43}, "lowest_mixture_of_other_formulas": [{"formula": "Cr5S6", "space_group": "P-31c", "share_of_atoms": 0.393, "formation_energy_eV_per_atom": -0.976, "structure_is_from": "the Materials Project"}, {"formula": "Zr2S3", "space_group": "C2/m", "share_of_atoms": 0.357, "formation_energy_eV_per_atom": -1.866, "structure_is_by_analogy": true}, {"formula": "Cr3S4", "space_group": "C2/m", "share_of_atoms": 0.25, "formation_energy_eV_per_atom": -1.019, "structure_is_from": "the Materials Project"}], "energy_above_that_mixture_meV_per_atom": 47}, "notes_on_the_results": {"notes": ["Through its 6 S, Cr shares a face with 1 Zr, edges with 6 Cr, and corners with 6 Zr. Through its 6 S, Zr shares faces with 2 Cr, edges with 2 Zr, and corners with 12 Cr.", "The formation energy is relative to antiferromagnetic bcc Cr, ω-Zr (lower in r²SCAN than its usual form) and orthorhombic S₈.", "The relaxed crystal is itself among the listed phases, one built by analogy with a form of Cr₂TiS₄."]}, "run_times": {"relaxation_and_ground_state": ["The learned potential PET-OMat, first guess at the structure, which DFT may not use (7 atoms): 11 s on 4 vCPUs (AMD EPYC).", "r²SCAN single point, 5 runs (7 atoms, spin-polarised): from 11 s (80 k-points) to 19 s (240 k-points, light settings) on 4 vCPUs (AMD EPYC), summing to 80 s.", "r²SCAN single point, 13 runs (spin-polarised): from 7 s (14 atoms, 144 k-points, light settings) to 18 s (14 atoms, 384 k-points) on 16 vCPUs (AMD EPYC), summing to 2.4 min.", "r²SCAN relaxation, 4 runs (spin-polarised): from 17 s (7 atoms, 288 k-points, 8 steps) to 56 s (14 atoms, 180 k-points, 8 steps) on 16 vCPUs (AMD EPYC), summing to 1.9 min.", "r²SCAN single point with band energies (7 atoms, 768 k-points, bands at 434 k-points, spin-polarised): 19 s on 16 vCPUs (AMD EPYC).", "Together these used 80 vCPU-minutes."]}}